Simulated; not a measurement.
{"formula": "MgSe", "space_group": "P6_3mc", "property": "effective masses", "method": {"name": "r²SCAN+rVV10 without spin–orbit coupling or phonons, as the bare bands' conductivity masses, averaged over each edge's carriers at 300 K", "program": "The DFT code and BoltzTraP2 26.3.1", "known_error": "In our tests against HSE06 with spin–orbit coupling, r²SCAN's mean masses were 8% off for the electrons of 12 semiconductors and 13% off for the holes of nine, which were mostly too light."}, "notes": ["A carrier's mass is the harmonic mean over directions.", "The distance to the next band is the least at one k-point, among the states within 0.1 eV of the edge.", "The remaining notes are on the crystal's structure and ground state.", "A real form can lie above another if it is made at high pressure or temperature. DFT can also misrank two forms, as r²SCAN puts rutile above anatase, and hcp Co above bcc.", "The gap in r²SCAN+rVV10 is typically 20 to 30% too narrow, by our tests."], "structure": {"cell": {"a": 4.208, "c": 6.791}, "sites": [["Mg", "2b", "1/3", "2/3", 0], ["Se", "2b", "1/3", "2/3", 0.3787]], "relaxed_in": "r²SCAN+rVV10", "starting_structure": "a calculated one from the Materials Project"}, "values": {"electron_mass_mₑ": 0.22, "electron_masses_by_direction_mₑ": {"in the ab plane": 0.23, "along c": 0.21}, "electron_density_of_states_mass_mₑ": 0.22, "effective_density_of_conduction_states_at_300_K_per_cm3": 2.5e+18, "conduction_bottom_at": "Γ", "distance_to_the_next_conduction_band_eV": 1.19, "hole_mass_mₑ": 1.3, "hole_masses_by_direction_mₑ": {"in the ab plane": 2.6, "along c": 0.66}, "hole_density_of_states_mass_mₑ": 1.8, "effective_density_of_valence_states_at_300_K_per_cm3": 6e+19, "valence_top_at": "Γ", "distance_to_the_next_valence_band_eV": 0.0}, "ground_state": {"method": "r²SCAN+rVV10", "program": "dft", "energy_above_hull_meV_per_atom": 19, "magnetic_order": "none"}, "notes_on_the_results": {"notes": ["The remaining notes are on the crystal's structure and ground state.", "The crystal lies 19 meV per atom above another structure of this formula, a measured one (COD 9008673) in space group Fm-3m."]}, "run_times": {"this_property": ["r²SCAN+rVV10 single point with band energies, 6 runs (4 atoms, 144 k-points): from 4 s (bands at 56 k-points) to 14 s (bands at 320 k-points) on 4 vCPUs (AMD EPYC), summing to 49 s.", "BoltzTraP2, band interpolation and Boltzmann transport (4 atoms, 6 bands, 261 irreducible k-points): 28 s on 4 vCPUs (AMD EPYC).", "Together these used 5.1 vCPU-minutes."]}}